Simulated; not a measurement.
{"material": "amorphous La₀.₈Nb₀.₂O₁.₇ on monolayer WS₂", "family": "amorphous insulators on monolayer channels", "design": {"channel": "WS2", "host": "La", "guest": "Nb", "share": 0.2, "nitrogen": 0}, "what": "one periodic stack of amorphous La₀.₈Nb₀.₂O₁.₇ and monolayer WS₂, with two interfaces", "formula": "La32Nb8W12H8O72S24", "method": "A stack is periodic, with one perfect trigonal prismatic sheet of 12 formula units between the two faces of a film of the insulator. The film was melted and quenched alone by the learned potential PET-MAD, with every mass set to 25 u, and four hydrogens on each face, which extra anions balance (two H₂O in an oxide). Restraints kept it within 21 Å, the anions apart, and each hydrogen on an anion near its face. That potential, with D3's dispersion, laid the sheet on the film and set the stack's height. Then r²SCAN+rVV10 relaxed its atoms for up to about eight steps at Γ, and r²SCAN at one other k-point lined up the sheet and the film's middle by the potentials at their atoms. The insulator's edges are medians over 6 cells of the glass alone, which PET-MAD quenched and r²SCAN relaxed. They are from PBE0 with 1/ε∞ of exact exchange, in one snapshot of PET-MAD's zero-point and 300 K vibrations. The sheet is cut from the 2H crystal, as r²SCAN+rVV10 relaxes that. Its edges are the free sheet's in HSE06, each moved as spin–orbit coupling moves r²SCAN's. The code is our DFT code, but for the crystal, the spin–orbit shifts and the glass's ε∞, which are VASP's.", "check_against_measurements": {"summary": "This method failed its check, against 20 barriers for holes by photoemission on MoS₂ and WS₂ of one or more layers. A change of insulator was 1.31 eV off (root mean square), where 0.5 was allowed and predicting no change gives 1.28. The values were 1.0 eV off, and the worst, one each of TiO₂ and ZnO, 2.5 eV. Three changes of channel on silica were 0.95 eV off, against 0.57. Six conduction edges by internal photoemission were from 0.4 eV too low to 1.4 eV too high. These figures are from before hydrogen was tethered to the anions in the melt. The channel's gap, which the barrier for electrons subtracts, is unchecked, as are the density, the permittivity and the bonds.", "properties": {}}, "caveats": ["The barriers rest on the dipoles of the film's faces, which the potential and the assumed amount of hydrogen set, and the standard errors leave that out. The potential feels no long-range field, and nothing keeps a film unpolarised. So a stack's barriers are for the film's middle, between faces whose own can differ by 2 eV. An insulator that is grown on a sheet may meet it quite differently, and its screening of the sheet's gap isn't included.", "A stack has a gap if r²SCAN gives it over 0.3 eV at its one k-point. The others are averaged in, and the mean is unsound if they are the majority.", "By our own rule, a cell is partly crystallised if its cations' strongest Bragg peak is over half a perfect crystal's. Glassy ones have 0.15 to 0.4 of it, and some lie between.", "The hybrid's gaps of these glasses can miss those of real films by about 2 eV either way. Silica's is 9.9 eV against a measured 8.9 (Afanas'ev and Stesmans, 2000).", "The quick quench leaves defects in some films, such as molecules of water, or silicon with under four anions."], "this_stack": {"electron_barrier_ev": 3.076, "hole_barrier_ev": 0.263, "r2scan_gap_at_one_k_point_ev": 1.318}, "mean_of_all_stacks": {"electron_barrier_ev": 3.035, "hole_barrier_ev": 0.305, "percent_with_a_gap": 100.0}, "partly_crystallised": false, "strongest_bragg_peak_of_the_cations": 0.416, "closest_pair_across_without_hydrogen": {"atoms": "S–O", "angstrom": 2.67}, "hydrogens_on_no_anion": 0, "oxygens_with_two_or_more_hydrogens": 0, "quench_ps": 15.3, "structure_from_learned_potential": {"lattice_angstrom": [[10.97, 0.0, 0.0], [-5.485, 9.5, 0.0], [0.0, 0.0, 24.851]], "sites_fractional": [["W", 0.1797, 0.6974, 0.065], ["S", 0.8461, 0.3653, 0.0023], ["S", 0.8469, 0.3642, 0.1279], ["W", 0.3481, 0.0316, 0.0639], ["S", 0.0128, 0.6984, 0.0032], ["S", 0.0149, 0.6992, 0.1287], ["W", 0.18, 0.2001, 0.0643], ["S", 0.8463, 0.8634, 0.0034], ["S", 0.8476, 0.8664, 0.1292], ["W", 0.3455, 0.5305, 0.0655], ["S", 0.0112, 0.197, 0.0018], ["S", 0.014, 0.1988, 0.1277], ["W", 0.5128, 0.865, 0.0654], ["S", 0.1789, 0.5303, 0.0022], ["S", 0.179, 0.5315, 0.1281], ["W", 0.513, 0.3653, 0.0656], ["S", 0.1791, 0.0302, 0.0019], ["S", 0.1816, 0.0341, 0.1252], ["W", 0.6813, 0.6981, 0.0669], ["S", 0.3475, 0.3661, 0.0019], ["S", 0.3449, 0.3641, 0.1282], ["W", 0.8464, 0.0313, 0.0656], ["S", 0.5163, 0.6982, 0.0041], ["S", 0.5117, 0.6981, 0.1284], ["W", 0.6795, 0.1979, 0.0647], ["S", 0.3468, 0.8642, 0.0017], ["S", 0.3454, 0.865, 0.1274], ["W", 0.8458, 0.5312, 0.0662], ["S", 0.5142, 0.1999, 0.0017], ["S", 0.5125, 0.1971, 0.1273], ["W", 0.012, 0.8641, 0.0657], ["S", 0.6804, 0.5326, 0.0033], ["S", 0.6795, 0.5306, 0.1298], ["W", 0.0128, 0.3643, 0.0651], ["S", 0.6789, 0.0311, 0.0026], ["S", 0.6786, 0.031, 0.128], ["O", 0.6201, 0.7785, 0.4856], ["O", 0.5955, 0.4677, 0.8348], ["La", 0.9424, 0.3208, 0.5299], ["Nb", 0.3621, 0.4203, 0.6916], ["La", 0.7919, 0.3504, 0.3816], ["O", 0.805, 0.0489, 0.5552], ["O", 0.8314, 0.2537, 0.6244], ["La", 0.1313, 0.8864, 0.872], ["La", 0.0641, 0.2559, 0.2669], ["O", 0.3794, 0.3423, 0.7621], ["La", 0.6702, 0.8362, 0.7331], ["O", 0.1032, 0.3638, 0.5979], ["O", 0.5493, 0.7193, 0.8187], ["Nb", 0.2581, 0.8083, 0.7524], ["Nb", 0.8174, 0.2284, 0.7993], ["La", 0.0334, 0.6542, 0.4758], ["O", 0.2096, 0.0014, 0.7777], ["O", 0.6275, 0.7202, 0.2575], ["O", 0.9772, 0.6312, 0.8776], ["O", 0.6411, 0.4492, 0.3526], ["La", 0.5143, 0.907, 0.8609], ["O", 0.8346, 0.4317, 0.2735], ["O", 0.2156, 0.4966, 0.2565], ["La", 0.6238, 0.373, 0.545], ["La", 0.2162, 0.9558, 0.2406], ["Nb", 0.7596, 0.3394, 0.6755], ["La", 0.4018, 0.5539, 0.3109], ["O", 0.1416, 0.8907, 0.5534], ["O", 0.0131, 0.5692, 0.5725], ["O", 0.8179, 0.2064, 0.7252], ["La", 0.1645, 0.5591, 0.6484], ["O", 0.9343, 0.4993, 0.6911], ["O", 0.2471, 0.6348, 0.7515], ["La", 0.4085, 0.2444, 0.3595], ["O", 0.2604, 0.7913, 0.8365], ["O", 0.8243, 0.117, 0.2454], ["O", 0.9668, 0.071, 0.3507], ["O", 0.9527, 0.2115, 0.8435], ["O", 0.2805, 0.8156, 0.4445], ["O", 0.7756, 0.4774, 0.4712], ["O", 0.9449, 0.0295, 0.7476], ["O", 0.0551, 0.0379, 0.2371], ["La", 0.7463, 0.9526, 0.3164], ["La", 0.3158, 0.026, 0.4805], ["La", 0.5946, 0.7249, 0.5749], ["La", 0.9405, 0.6908, 0.6283], ["O", 0.7293, 0.9987, 0.8042], ["O", 0.3829, 0.0607, 0.8797], ["O", 0.3802, 0.2962, 0.6487], ["O", 0.4462, 0.9535, 0.7644], ["La", 0.4596, 0.188, 0.7909], ["O", 0.3849, 0.5556, 0.6347], ["O", 0.0227, 0.7646, 0.2794], ["O", 0.0755, 0.0783, 0.8857], ["La", 0.2746, 0.3313, 0.5558], ["O", 0.2661, 0.0031, 0.328], ["O", 0.389, 0.1913, 0.5475], ["La", 0.3659, 0.6507, 0.4472], ["La", 0.0916, 0.5871, 0.3059], ["La", 0.657, 0.013, 0.4678], ["O", 0.8307, 0.7417, 0.7269], ["O", 0.5859, 0.8742, 0.3877], ["O", 0.2172, 0.1174, 0.4222], ["O", 0.9686, 0.6002, 0.382], ["O", 0.9988, 0.356, 0.3415], ["O", 0.3564, 0.6916, 0.9052], ["La", 0.6862, 0.2138, 0.2412], ["La", 0.9757, 0.1592, 0.6583], ["La", 0.0916, 0.2685, 0.4085], ["O", 0.5085, 0.1204, 0.4223], ["O", 0.652, 0.1814, 0.8359], ["O", 0.6689, 0.1816, 0.5358], ["La", 0.4167, 0.9195, 0.356], ["O", 0.302, 0.6583, 0.3572], ["O", 0.3089, 0.4519, 0.8479], ["O", 0.8152, 0.7614, 0.5807], ["O", 0.4402, 0.5143, 0.4041], ["O", 0.065, 0.927, 0.6739], ["O", 0.7567, 0.9412, 0.9034], ["O", 0.9451, 0.8136, 0.4552], ["O", 0.3473, 0.8354, 0.2608], ["La", 0.1586, 0.5452, 0.8463], ["O", 0.7193, 0.4547, 0.6312], ["O", 0.5013, 0.9046, 0.5626], ["O", 0.69, 0.9467, 0.6504], ["O", 0.259, 0.3114, 0.3243], ["O", 0.443, 0.2095, 0.2541], ["Nb", 0.8803, 0.0056, 0.8503], ["La", 0.8244, 0.5643, 0.7903], ["O", 0.7888, 0.7609, 0.3505], ["Nb", 0.6449, 0.0584, 0.599], ["O", 0.9274, 0.4241, 0.8052], ["O", 0.8526, 0.2121, 0.44], ["La", 0.7802, 0.6097, 0.2834], ["O", 0.2326, 0.8104, 0.676], ["O", 0.0798, 0.2101, 0.4995], ["La", 0.2841, 0.0402, 0.6237], ["O", 0.0537, 0.7436, 0.7696], ["O", 0.5151, 0.5876, 0.7301], ["O", 0.5659, 0.1457, 0.6433], ["O", 0.6324, 0.1163, 0.3216], ["O", 0.9162, 0.8562, 0.8288], ["O", 0.5138, 0.5057, 0.5308], ["O", 0.1348, 0.4909, 0.4711], ["O", 0.1171, 0.1161, 0.6007], ["Nb", 0.4716, 0.5221, 0.809], ["La", 0.9718, 0.9687, 0.5291], ["Nb", 0.0171, 0.9071, 0.7449], ["O", 0.6699, 0.3397, 0.7419], ["La", 0.6872, 0.6275, 0.4304], ["O", 0.1736, 0.3644, 0.7012], ["La", 0.0339, 0.9034, 0.3693], ["H", 0.3627, 0.7806, 0.2343], ["H", 0.9762, 0.9911, 0.2129], ["H", 0.4348, 0.2713, 0.2287], ["H", 0.605, 0.7281, 0.2206], ["H", 0.4283, 0.1236, 0.9097], ["H", 0.1307, 0.1776, 0.8929], ["H", 0.3965, 0.6378, 0.9192], ["H", 0.9217, 0.5875, 0.9093]]}, "structure_after_r2scan": {"lattice_angstrom": [[10.97, 0.0, 0.0], [-5.485, 9.5, 0.0], [0.0, 0.0, 24.851]], "sites_fractional": [["W", 0.2141, 0.7354, 0.0621], ["S", 0.8815, 0.4037, 0.9994], ["S", 0.8786, 0.4019, 0.1262], ["W", 0.3815, 0.0699, 0.0609], ["S", 0.0474, 0.7377, 0.0001], ["S", 0.0481, 0.7365, 0.1261], ["W", 0.2138, 0.2374, 0.0621], ["S", 0.8811, 0.9024, 0.9992], ["S", 0.8788, 0.9021, 0.1256], ["W", 0.379, 0.5691, 0.0623], ["S", 0.0464, 0.237, 0.9993], ["S", 0.0465, 0.2351, 0.1258], ["W", 0.5468, 0.9028, 0.061], ["S", 0.2099, 0.5659, 0.9999], ["S", 0.214, 0.5703, 0.1263], ["W", 0.5469, 0.4037, 0.0618], ["S", 0.213, 0.0695, 0.9989], ["S", 0.2172, 0.0719, 0.1239], ["W", 0.7139, 0.7364, 0.0623], ["S", 0.3802, 0.4036, 0.9986], ["S", 0.3804, 0.4033, 0.1256], ["W", 0.8799, 0.0688, 0.0621], ["S", 0.5473, 0.7348, 0.9991], ["S", 0.5464, 0.737, 0.125], ["W", 0.7136, 0.2363, 0.0616], ["S", 0.3795, 0.9019, 0.9981], ["S", 0.3812, 0.9038, 0.1246], ["W", 0.88, 0.5695, 0.0629], ["S", 0.548, 0.2377, 0.998], ["S", 0.5467, 0.2362, 0.1243], ["W", 0.0469, 0.9036, 0.063], ["S", 0.7145, 0.5702, 0.999], ["S", 0.7129, 0.5693, 0.1258], ["W", 0.0462, 0.4024, 0.0636], ["S", 0.7144, 0.0709, 0.9985], ["S", 0.7119, 0.0683, 0.1244], ["O", 0.6157, 0.7639, 0.4863], ["O", 0.6003, 0.4963, 0.8461], ["La", 0.9304, 0.3084, 0.5304], ["Nb", 0.3512, 0.3927, 0.7007], ["La", 0.7872, 0.3399, 0.3847], ["O", 0.7954, 0.0323, 0.5575], ["O", 0.8161, 0.2344, 0.6238], ["La", 0.1154, 0.8791, 0.8671], ["La", 0.0622, 0.2532, 0.268], ["O", 0.3575, 0.3329, 0.7793], ["La", 0.6455, 0.8161, 0.7342], ["O", 0.09, 0.3466, 0.5996], ["O", 0.5143, 0.7133, 0.8183], ["Nb", 0.2357, 0.7918, 0.7507], ["Nb", 0.8019, 0.2181, 0.7993], ["La", 0.0346, 0.6499, 0.4817], ["O", 0.1907, 0.9782, 0.7718], ["O", 0.6244, 0.71, 0.2589], ["O", 0.9696, 0.6251, 0.8809], ["O", 0.6331, 0.4401, 0.3582], ["La", 0.4978, 0.9061, 0.8569], ["O", 0.8289, 0.4238, 0.2721], ["O", 0.2113, 0.4967, 0.2542], ["La", 0.6206, 0.3604, 0.5461], ["La", 0.2085, 0.9581, 0.2427], ["Nb", 0.7497, 0.3207, 0.6762], ["La", 0.3965, 0.5483, 0.311], ["O", 0.1364, 0.8759, 0.5523], ["O", 0.0029, 0.5518, 0.5734], ["O", 0.8094, 0.1954, 0.7255], ["La", 0.1561, 0.5355, 0.6521], ["O", 0.926, 0.4803, 0.6901], ["O", 0.2258, 0.6173, 0.7525], ["La", 0.4017, 0.2407, 0.3628], ["O", 0.2449, 0.7832, 0.8348], ["O", 0.8219, 0.0986, 0.2431], ["O", 0.9722, 0.064, 0.3481], ["O", 0.9365, 0.1991, 0.8437], ["O", 0.2727, 0.8105, 0.4437], ["O", 0.7822, 0.4581, 0.4747], ["O", 0.9268, 0.0139, 0.7471], ["O", 0.0627, 0.0522, 0.2205], ["La", 0.7448, 0.9441, 0.3197], ["La", 0.3249, 0.023, 0.4838], ["La", 0.5883, 0.7073, 0.5752], ["La", 0.9296, 0.6704, 0.6298], ["O", 0.7144, 0.9888, 0.8034], ["O", 0.3631, 0.0599, 0.8726], ["O", 0.3707, 0.2394, 0.6824], ["O", 0.4265, 0.9346, 0.759], ["La", 0.4369, 0.167, 0.7768], ["O", 0.3794, 0.5115, 0.6371], ["O", 0.0151, 0.7684, 0.2797], ["O", 0.0585, 0.0677, 0.8858], ["La", 0.2646, 0.3231, 0.5535], ["O", 0.26, 0.9995, 0.3294], ["O", 0.3834, 0.1864, 0.5544], ["La", 0.3629, 0.6434, 0.4458], ["La", 0.0847, 0.584, 0.3065], ["La", 0.6526, 0.9984, 0.4686], ["O", 0.8096, 0.7213, 0.7261], ["O", 0.5736, 0.8596, 0.3889], ["O", 0.2145, 0.1075, 0.4274], ["O", 0.9504, 0.5986, 0.3785], ["O", 0.9989, 0.3531, 0.3427], ["O", 0.3495, 0.7043, 0.9116], ["La", 0.6872, 0.205, 0.2423], ["La", 0.9642, 0.1384, 0.6575], ["La", 0.0912, 0.2636, 0.41], ["O", 0.5098, 0.1156, 0.4222], ["O", 0.6326, 0.1683, 0.834], ["O", 0.6454, 0.1556, 0.5358], ["La", 0.4121, 0.9151, 0.3555], ["O", 0.2959, 0.654, 0.3559], ["O", 0.301, 0.4576, 0.8637], ["O", 0.8076, 0.742, 0.5788], ["O", 0.4085, 0.4849, 0.4039], ["O", 0.0399, 0.9111, 0.6714], ["O", 0.7402, 0.9303, 0.9041], ["O", 0.9324, 0.7953, 0.4586], ["O", 0.3298, 0.8268, 0.258], ["La", 0.1448, 0.5408, 0.8467], ["O", 0.7039, 0.4349, 0.6336], ["O", 0.489, 0.8807, 0.5645], ["O", 0.6746, 0.9243, 0.6514], ["O", 0.2622, 0.3041, 0.3165], ["O", 0.4474, 0.1965, 0.252], ["Nb", 0.8622, 0.9935, 0.8498], ["La", 0.8039, 0.5496, 0.7926], ["O", 0.7804, 0.7554, 0.3564], ["Nb", 0.6316, 0.0381, 0.6001], ["O", 0.9132, 0.4135, 0.8085], ["O", 0.8479, 0.1962, 0.4395], ["La", 0.7762, 0.6024, 0.2914], ["O", 0.206, 0.786, 0.6747], ["O", 0.0672, 0.1984, 0.5003], ["La", 0.2726, 0.0232, 0.6259], ["O", 0.0314, 0.7255, 0.7697], ["O", 0.4996, 0.5646, 0.7373], ["O", 0.5546, 0.1234, 0.6467], ["O", 0.6354, 0.1072, 0.3213], ["O", 0.8966, 0.8436, 0.8275], ["O", 0.5103, 0.4911, 0.5272], ["O", 0.1332, 0.4824, 0.4737], ["O", 0.1205, 0.1121, 0.6012], ["Nb", 0.4556, 0.5156, 0.8187], ["La", 0.9674, 0.9557, 0.5301], ["Nb", 0.9917, 0.8864, 0.7426], ["O", 0.6643, 0.3293, 0.7439], ["La", 0.6858, 0.6144, 0.4347], ["O", 0.1632, 0.3419, 0.7051], ["La", 0.0312, 0.8901, 0.3739], ["H", 0.3349, 0.7522, 0.2392], ["H", 0.9619, 0.0103, 0.2159], ["H", 0.4369, 0.2651, 0.2312], ["H", 0.6092, 0.7262, 0.2219], ["H", 0.4174, 0.1343, 0.898], ["H", 0.1167, 0.169, 0.8858], ["H", 0.3833, 0.638, 0.9136], ["H", 0.9025, 0.5783, 0.9094]]}, "definitions": "The barrier for holes is the channel's valence edge less the insulator's, and that for electrons is the insulator's conduction edge less the channel's. By our own rule, the glass's valence edge passes over one filled level for every 20 anions, which in oxides usually puts it 0.2 to 0.7 eV under the highest, and with nitrogen can put it further. Its conduction edge passes over up to as many empty levels that are spread over fewer than ten atoms.", "run_times": ["r²SCAN and HSE06 on the channel in our DFT code, 2 runs (3 to 12 atoms): 22 to 28 s each on 16 vCPUs (AMD EPYC, Intel Xeon).", "melt, quench and vibrations of the glass with PET-MAD, 6 runs (92 atoms): 1,123 to 1,785 s each on 4 vCPUs (AMD EPYC, Intel Xeon).", "r²SCAN relaxation of the glass in our DFT code, 6 runs (92 atoms): 192 to 1,268 s each on 16 vCPUs (AMD EPYC, Intel Xeon).", "levels of the glass in our DFT code, once with HSE06 and twice with dielectric-dependent PBE0, 6 runs (92 atoms): 231 to 415 s each on 16 vCPUs (AMD EPYC, Intel Xeon).", "melt and quench of the film with PET-MAD, 16 runs (120 atoms): 794 to 2,094 s each on 4 vCPUs (AMD EPYC, Intel Xeon).", "relaxation of the sheet on the film with PET-MAD and D3, 16 runs (156 atoms): 284 to 570 s each on 4 vCPUs (AMD EPYC, Intel Xeon).", "r²SCAN+rVV10 relaxation of the stack in our DFT code, 16 runs (156 atoms): 83 to 172 s each on 16 vCPUs (AMD EPYC, Intel Xeon)."]}